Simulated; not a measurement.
{"formula": "Au", "space_group": "Fm-3m", "property": "dilute substitutional solute", "of": {"solute": "Sb"}, "method": {"name": "r²SCAN supercell, relaxed in a fixed cell and corrected for its strain", "program": "dft", "known_error": "In pure non-magnetic metals, plain r²SCAN missed 22 measured heats of solution by 0.13 eV on average and up to 0.5, 32 changes of volume by 0.6 Å³ and up to 3.8, with transition metals' the worst, and 18 bindings with a vacancy by 0.07 eV and up to 0.2, and all three heats at saturation were 0.3 to 0.7 eV too high."}, "notes": ["One atom of Sb took the place of one of Au in a supercell of 48 atoms that repeats every 10.1 Å, and the atoms were relaxed in the fixed cell.", "No site between the atoms was calculated. Each relaxation kept its starting symmetry, so a lower form with less would have been missed. Zero-point motion and the entropy of vibrations are left out.", "The values leave out spin–orbit coupling."], "structure": {"cell": {"a": 4.124}, "sites": [["Au", "4a", 0, 0, 0]], "relaxed_in": "r²SCAN", "starting_structure": "a measured one from the Crystallography Open Database"}, "values": {"replaces": "Au", "heat_of_solution_from_its_element_eV": 0.57, "heat_of_solution_at_saturation_eV": 0.66, "change_of_volume_Å3_per_solute_atom": 7.2, "strongest_binding_with_a_neighbouring_vacancy_eV": 0.21}, "ground_state": {"method": "r²SCAN", "program": "dft", "energy_above_hull_meV_per_atom": 0, "magnetic_order": "none"}, "notes_on_the_results": {"notes": ["Its heat of solution is 0.57 eV, counted from rhombohedral Sb (space group R-3m). At saturation the heat is 0.66 eV, with a chemical potential, counted from the element at 0 K, of −0.09 eV for Sb, in equilibrium with solid AuSb₂ from the Materials Project. The higher that is, the less dissolves.", "Relaxing moves the nearest atoms: 12 Au by 0.04 Å outwards on average. By the cell's stress and the host's bulk modulus, each atom of Sb would swell the crystal by 7.2 Å³, or 41% of a mean atom's volume. For the fixed cell's strain, 0.02 eV has been taken off its energy there. No moment was put on the solute.", "Its binding energy with a vacancy of Au at 2.92 Å is 0.21 eV, so they attract. There the Sb moves 0.21 Å towards the empty site. That is counted from the solute and the vacancy in cells of their own, with every cell corrected for its strain."]}, "run_times": {"this_property": ["Choice of a supercell: 2 s on 16 vCPUs (AMD EPYC).", "r²SCAN single point, 3 runs (1 atom, 8,640 k-points): 40 to 45 s each on 4 vCPUs (AMD EPYC), summing to 2.2 min.", "r²SCAN single point, 3 runs (180 k-points): from 3.0 min (48 atoms) to 5.0 min (47 atoms) on 16 vCPUs (AMD EPYC), summing to 11 min.", "r²SCAN relaxation in a fixed cell, 6 runs (3×3×3 k-mesh): from 43 s (48 atoms, 3 steps) to 1.8 min (47 atoms, 5 steps) on 16 vCPUs (AMD EPYC), summing to 6.6 min.", "Together these used 4.9 vCPU-hours.", "Its runs, timed or not, include those on the perfect crystal, but not any shared ones behind its elements' energies and its competing phases."]}}